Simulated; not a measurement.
{"formula": "CsCu3Zn2V2O10Cl", "space_group": "C2", "property": "refractive index and optical absorption", "method": {"name": "r²SCAN by independent particles, moved to HSE06's gap, without excitons, local fields, phonons or spin–orbit coupling", "program": "dft", "known_error": "We have no test on magnets, and in our tests on 54 other crystals with direct gaps over 1.2 eV, it missed the refractive index measured below the gap by 3% on average."}, "notes": ["The onsets share the error of HSE06's gap. In our tests on nine magnetic oxides of copper, HSE06's gap was always wider than the measured one, by 1.4 eV on average.", "The remaining notes are on the crystal's structure and ground state.", "r²SCAN can choose the wrong magnetic order, or give one to a crystal that really has none."], "caution": "Some of these results are doubtful; see the notes after them.", "structure": {"cell": {"a": 10.93, "b": 6.388, "c": 8.469, "beta": 90.07}, "sites": [["Cs", "2a", 0, 0, 0], ["Cu", "2b", 0, 0.5291, 0.5], ["Cu", "4c", 0.2463, 0.7613, 0.4999], ["Zn", "4c", 0.1671, 0.5068, 0.2255], ["V", "4c", 0.1683, 0.5073, 0.801], ["O", "4c", 0.0175, 0.5093, 0.7388], ["O", "4c", 0.1675, 0.5073, 0.464], ["O", "4c", 0.1711, 0.507, 0.9981], ["O", "4c", 0.2425, 0.2835, 0.7354], ["O", "4c", 0.2429, 0.7306, 0.7353], ["Cl", "2b", 0, 0.9559, 0.5]], "relaxed_in": "r²SCAN", "starting_structure": "a calculated one from the Open Quantum Materials Database"}, "values": {"refractive_index_at_long_wavelengths": 1.95, "electronic_permittivity": 3.79, "refractive_index_at_589_nm": 2.02, "refractive_index_at_589_nm_by_polarisation": {"at 4° from c": 2.0, "along b": 2.02, "nearly perpendicular to the bc plane": 2.04}, "birefringence_at_long_wavelengths": 0.009, "birefringence_at_589_nm": 0.035, "abbe_number": 16, "onset_of_direct_absorption_at_1_per_μm_eV": 3.37, "onset_above_band_gap_eV": 0.17, "onset_of_direct_absorption_at_10_per_μm_eV": 3.4, "direct_absorption_at_589_nm_per_μm": 0, "efficiency_of_an_ideal_solar_cell_0.5_μm_thick_by_direct_absorption_percent": 1.7}, "ground_state": {"method": "r²SCAN", "program": "dft", "energy_above_hull_meV_per_atom": 17, "magnetic_order": "antiferromagnetic", "kind_of_order_is_decided_in_this_method": false}, "notes_on_the_results": {"notes": ["Every transition is moved up by 2.09 eV, which makes the least direct gap 3.37 eV, as in HSE06. The band gap in HSE06 is 3.21 eV, and without phonons nothing is absorbed between the two.", "The transition across r²SCAN's least direct gap is weak: its Kane energy 2|p|²/m is 0.06 eV, as a mean over polarisations. The first transition at that point whose mean Kane energy is 1 eV or more lies 2.93 eV higher. But absorption is strong just above that gap, so the transition across the least direct gap doesn't describe the edge.", "Some polarisation reaches 1 per μm at 3.37 eV, and at 4.23 eV all of them do, a spread of 0.85 eV. The first polarisation lies along a and the last at 4° from c, 85° apart.", "Up to 10 eV, the mean ε₂, smoothed by 0.1 eV, has peaks of 1.7 at 3.6 eV, 2.4 at 4.7 eV, 3.1 at 5.7 eV and 5.0 at 8.2 eV.", "The shift exceeds the gap that it corrects, so the strength of the absorption near the edge is uncertain. Where that absorption is strong, the index is uncertain too, even at long wavelengths. In a magnet one shift for all transitions is crude, and those within an ion's own shell, which colour many such crystals, are missing.", "The remaining notes are on the crystal's structure and ground state.", "The crystal's relaxation began in space group P-3m1 with 19 atoms in the primitive cell, and didn't keep that symmetry.", "The magnetic order is undecided, since the lowest states are too close to rank with confidence.", "Without a U, the gap in r²SCAN of a compound with moments on an open d shell can be several times too narrow."]}, "run_times": {"this_property": ["HSE06 single point with band energies (38 atoms, 18 k-points, bands at 6 k-points, spin-polarised): 1.8 min on 32 vCPUs (Intel Xeon).", "r²SCAN single point with independent-particle optics (38 atoms, 72 k-points, 325 bands, k·p interpolation between the k-points, spin-polarised): 2.5 min on 16 vCPUs (AMD EPYC).", "r²SCAN single point with independent-particle optics (38 atoms, 72 k-points, 1 k-point for the optics, 70 empty bands, spin-polarised): 71 s on 16 vCPUs (AMD EPYC).", "Together these used 1.9 vCPU-hours."]}}